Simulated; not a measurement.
{"formula": "Al2SbAs", "space_group": "P-4m2", "property": "point defect", "of": {"defect": "Sb on Al's site"}, "method": {"name": "r²SCAN+rVV10 supercell at one k-point, searched from several starting structures in PBEsol, corrected for its size, and set against HSE06's band edges, with the energies of the states that are stable or nearly so from a larger supercell of 96 atoms", "program": "VASP 6.6.1, with our DFT code for the band edges and the permittivity, and pydefect 0.10.1 for the correction", "known_error": "This sort of defect wasn't checked systematically, but donors' levels deeper than 0.1 eV were 0.4 eV from measured ones on average, and anion vacancies' 0.6 eV; formation energies were 0.5 eV off for Schottky and Frenkel pairs, nearly all in halides, and a like calculation of neutral oxygen vacancies was 0.8 eV off; those tests had no larger supercell."}, "notes": ["Charges from +2 to −2 were calculated, in a supercell of 48 atoms whose images lie 11.1 Å apart. There, at one mean-value k-point, away from Γ, VASP relaxed 19 defect structures with PBEsol, and then, with r²SCAN+rVV10, the best at each charge that the defect held. A relaxation stops, often at its first step in the second functional, once it is predicted to gain under 4 meV more in the first or 8 meV in the second, and that gain is counted. One that runs out of steps may have up to 50 meV left. The size correction (after Kumagai and Oba) uses a static permittivity of 11.0 to 11.2 by axis.", "The remaining notes are on the crystal's structure and ground state.", "Without spin–orbit coupling, a narrow gap in r²SCAN+rVV10 of a compound of Sb, Te, Hg or Tl can be too wide as well as too narrow.", "With spin–orbit coupling a gap in r²SCAN+rVV10 is usually too narrow, so it needn't be nearer the real one than the gap without."], "caution": "Some of these results are doubtful; see the notes after them.", "values": {"host_band_gap_eV": 1.33, "stable_charges": [2, 1, 0], "transition_levels": [{"charges": "+2/+1", "above_valence_band_eV": 0.44, "below_conduction_band_eV": 0.89}, {"charges": "+1/0", "above_valence_band_eV": 0.89, "below_conduction_band_eV": 0.44}], "formation_energy_with_fermi_level_at_valence_band_top_eV": {"+2": 0.52, "+1": 0.96, "0": 1.85, "-1": 3.5, "-2": 5.22}, "formation_energy_with_fermi_level_in_mid_gap_eV": 1.62, "growth_for_these_energies": {"favours_the_defect": "most", "chemical_potentials_from_elements_at_0_K_eV": {"Sb": 0.0, "Al": -0.47}, "in_equilibrium_with": ["the phases into which the crystal would decompose, in its place", "elemental Sb", "solid AlAs from the Materials Project"]}, "opposite_growth": {"chemical_potentials_from_elements_at_0_K_eV": {"Sb": -0.47, "Al": 0.0}, "in_equilibrium_with": ["the phases into which the crystal would decompose, in its place", "elemental Al", "solid AlAs from the Materials Project"], "adds_to_formation_energy_eV": 0.95}, "unpaired_electrons": {"+2": 0, "+1": 1, "0": 0}, "capture_of_a_carrier": {"charge_before": 0, "captures": "hole", "zero_phonon_line_eV": 0.89, "relaxation_energy_eV": 0.18, "mean_phonon_energy_meV": 25, "huang_rhys_factor": 7.1, "classical_barrier_to_nonradiative_capture_eV": 0.72, "emission_peak_if_radiative_eV": 0.71, "emission_width_at_300_K_eV": 0.23}}, "structure": {"cell": {"a": 4.177, "c": 5.92}, "sites": [["Al", "2g", 0, 0.5, 0.2692], ["Sb", "1a", 0, 0, 0], ["As", "1c", 0.5, 0.5, 0.5]], "relaxed_in": "r²SCAN+rVV10", "starting_structure": "an ordered model of a disordered alloy, made by putting other elements into a structure from the Materials Project or the Crystallography Open Database and relaxing it with the learned potential PET-OMat"}, "ground_state": {"method": "r²SCAN+rVV10", "program": "our DFT code", "energy_above_hull_meV_per_atom": 37, "magnetic_order": "none"}, "repeats": [{"of": "the study of a defect", "report": ["With r²SCAN+rVV10, our DFT code recomputed the charge states that are stable or nearly so, on VASP's structures, with its own PAW files and elemental energies. The conditions of growth, the permittivity and HSE06's shift of the band edges weren't recomputed. Our DFT code's orbitals weren't examined, so VASP's runs decide which states count, and which of them move with a band edge. The larger supercell wasn't repeated, so our DFT code's energies are the first one's, with the changes that VASP found in the larger. VASP's values are in brackets. Counting from the valence-band top, it has (+2/+1) at 0.44 eV (0.44 eV); (+1/0) at 0.90 eV (0.89 eV). The defect's formation energy in mid-gap is 1.63 eV (1.62 eV), and its emission peaks at 0.72 eV (0.71 eV). The band is 0.24 eV wide (0.23 eV) at 300 K, but that keeps the phonons' energy from VASP's forces. The light is that of the transition that was picked from VASP's levels, and its relaxation is 0.19 eV (0.18 eV).", "VASP finds no acceptor level, and the states that our DFT code repeated give none."], "run_times": {"this_calculation": ["Our DFT code, r²SCAN+rVV10 single point, 5 runs (48 atoms, 1 k-point): from 16 s to 36 s (spin-polarised, charged cell) on 4 vCPUs (AMD EPYC), summing to 2.1 min.", "pydefect, finite-size charge corrections, 3 runs: 1 to 2 s each on 4 vCPUs (AMD EPYC), summing to 5 s.", "Our DFT code, r²SCAN+rVV10 single point with band energies, 2 runs (4 atoms, 245 k-points): 6 s (bands at 4 k-points) and 8 s (bands at 26 k-points) on 4 vCPUs (AMD EPYC).", "Together these used 9.7 vCPU-minutes."]}}], "notes_on_the_results": {"notes": ["Aligned by the mean electrostatic potential, HSE06's valence-band top lies 0.22 eV below r²SCAN+rVV10's, and its conduction-band bottom 0.09 eV above r²SCAN+rVV10's, whose gap is 1.02 eV with the supercell's settings. These values leave out spin–orbit coupling, which narrows the ground state's gap by 0.17 eV. Unless it is said below, a deep level stays put while those edges move, so its depth changes by that edge's shift.", "With r²SCAN+rVV10, VASP also relaxed the states that are stable or nearly so in a larger supercell, of 96 atoms whose images lie 14.5 Å apart, and corrected them likewise. That changed their energies by −0.06 eV at +2, +0.03 eV at +1 and +0.18 eV at 0. The results include those changes, while the structures, the relaxation that follows a capture and any other state's energy are the first cell's. Counting from the valence-band top, the first cell alone gave (+2/+1) at 0.34 eV; (+1/0) at 0.74 eV. A still larger cell might move (+1/0) by up to as much again, either way.", "No negative state was found to be stable in the gap (though the crossing (0/−1) lies only 0.33 eV inside the conduction band).", "At a charge of +2, it has 2 As at 2.67 Å and 2 Sb at 2.79 Å, where Al had 2 As at 2.50 Å and 2 Sb at 2.63 Å. At a charge of +1, with one unpaired electron and 68% of the atoms' spin on two As and one Sb, it has 2 As at 2.75 Å and 2 Sb at 2.82 Å, where Al had 2 As at 2.50 Å and 2 Sb at 2.63 Å. At a charge of 0, it has 2 As at 2.79 to 2.83 Å and 2 Sb at 2.84 Å, where Al had 2 As at 2.50 Å and 2 Sb at 2.63 Å.", "At a charge of −2 it or the atoms near it can rearrange, but the best such structure that was found misses being stable by 0.71 eV where it comes nearest: it has 2 As at 2.81 Å, 2 Sb at 2.84 to 3.26 Å and 2 Al at 3.17 to 3.31 Å, where Al had 2 As at 2.50 Å and 2 Sb at 2.63 Å, and lies 0.9 Å off the site.", "These energies put the crystal 37 meV per atom above its competing phases of other formulas, so it is taken as level with them, which narrows the chemical potentials' range or fixes them.", "At a charge of 0 the defect can capture a hole from the valence-band top, which frees 0.89 eV. The atoms then move, by 4.1 amu^½ Å in mass-weighted distance, and give 0.18 eV to phonons, so the emission peaks at 0.71 eV. Of that relaxation, 0.03 eV is the correction for the cell's size, mostly for the ions' polarisation beyond it. The motion and its forces are only those within the cell. By the forces that set off that motion, the phonons' mean energy is 25 meV, and so the Huang–Rhys factor is 7.1. That makes the band 0.16 eV wide at half its height in the cold, and 0.23 eV at 300 K. The two states' parabolas cross 0.72 eV up, which is the classical barrier to capture without light. Any error in HSE06's gap passes into these energies. Stiff modes rule the phonons' mean energy, so the Huang–Rhys factor is a lower bound. In our tests in GaN, this method's emission peaks were 0.15 to 0.9 eV too low.", "At a charge of −1, where it isn't stable, the last carriers may be the band's own, which only so small a cell holds near the defect. Only the nearest neighbours are listed, so longer bonds may be left out."]}, "run_times": {"this_property": ["Our DFT code, r²SCAN single point, 2 runs (4 atoms): 5 s (96 k-points) and 9 s (392 k-points) on 4 vCPUs (AMD EPYC).", "Our DFT code, r²SCAN single point with band energies, 3 runs (4 atoms): from 5 s (96 k-points, bands at 78 k-points) to 5 s (245 k-points, bands at 4 k-points) on 4 vCPUs (AMD EPYC), summing to 15 s.", "Our DFT code, HSE06 single point with band energies (4 atoms, 245 k-points, bands at 4 k-points): 29 s on 16 vCPUs (AMD EPYC).", "Our DFT code, r²SCAN DFPT Γ-point phonons, permittivity and Born charges with their ground state (4 atoms, 216 k-points, 1,000-point k-mesh for the density and further k-points of its own for the field's response): 54 s on 4 vCPUs (AMD EPYC).", "pydefect, finite-size charge corrections, 21 runs: 2 to 3 s each on 4 vCPUs, summing to 44 s.", "Its runs, timed or not, include those on the perfect crystal, and any on an element, but not those behind its hull of competing phases."]}}